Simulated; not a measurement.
{"formula": "AgMnSe2", "space_group": "Pm", "property": "relaxed structure and formation energy", "method": {"name": "r²SCAN", "program": "dft", "known_error": "On compounds other than oxides and halides in our tests, it missed measured formation enthalpies by 0.06 eV per atom and volumes by 1.6% on average. Its competing phases and elements may have used any of our builds. Put on one zero, their energies agreed within 0.13 meV per atom in nine of ten, but about one magnetic run in fifty ended in another state."}, "notes": ["A learned potential took the relaxation's first steps, and DFT finished it. No distortion of lower symmetry was looked for, except any that an order of spins or orbitals brings, so the crystal may be unstable against one.", "The hull is built from a list of measured and predicted phases of these elements, in the same method. Most of those were relaxed by a learned potential and then loosely by DFT, which in a few left the potential's cell as it was.", "In our tests the cohesive energies of 22 transition metals missed by 0.4 eV per atom on average, and a compound carries its elements' errors in proportion.", "A label such as Ag1 counts that element's sites, in the structure's order.", "The formation energy is relative to fcc Ag, antiferromagnetic δ-Mn (lower in r²SCAN than its usual form) and trigonal Se.", "r²SCAN can choose the wrong magnetic order, or give one to a crystal that really has none."], "caution": "Some of these results are doubtful; see the notes after them.", "structure": {"cell": {"a": 6.33, "b": 3.537, "c": 8.003, "beta": 100.76}, "sites": [["Ag", "1a", 0, 0, 0], ["Ag", "1b", 0.3753, 0.5, 0.1438], ["Mn", "1a", 0.0455, 0, 0.375], ["Mn", "1b", 0.1362, 0.5, 0.7275], ["Se", "1a", 0.381, 0, 0.8779], ["Se", "1a", 0.8633, 0, 0.6441], ["Se", "1b", 0.3188, 0.5, 0.4606], ["Se", "1b", 0.8234, 0.5, 0.2014]], "relaxed_in": "r²SCAN", "before_relaxation": {"source": "a calculated one from the Alexandria database", "space_group": "Pm", "cell": {"a": 6.417, "b": 3.572, "c": 8.042, "beta": 97.99}, "sites": [["Ag", "1a", 0, 0, 0], ["Ag", "1b", 0.376, 0.5, 0.1325], ["Mn", "1a", 0.026, 0, 0.3663], ["Mn", "1b", 0.1374, 0.5, 0.7319], ["Se", "1a", 0.3814, 0, 0.8672], ["Se", "1a", 0.8671, 0, 0.6518], ["Se", "1b", 0.2947, 0.5, 0.446], ["Se", "1b", 0.8124, 0.5, 0.198]]}}, "values": {"formation_energy_eV_per_atom": -0.5, "energy_above_hull_meV_per_atom": 37, "cohesive_energy_eV_per_atom": 3.29, "band_gap_eV": 0.26, "gap_is_direct": false, "least_direct_gap_eV": 0.59, "density_g_per_cm3": 6.05, "volume_Å3_per_atom": 22.01, "magnetic_order": "ferrimagnetic", "kind_of_order_is_decided_in_this_method": true, "net_moment_μB_per_formula_unit": 0.0, "dimensions_of_bonding": 3, "is_polar": true, "nearest_neighbours_Å": {"Mn–Se": 2.48, "Ag–Se": 2.63}, "neighbours": {"Ag1": "4 Se (3 at 2.77 and 1 at 2.82 Å), 3 Mn (1 at 2.96 and 2 at 3.05 Å) and 4 Ag (2 at 3.01 and 2 at 3.54 Å)", "Ag2": "4 Se (1 at 2.63, 2 at 2.77 and 1 at 2.79 Å) and 2 Ag at 3.01 Å [AgSe₄, with angles of 79, 88, 99 and 140°]", "Mn1": "5 Se (2 at 2.48, 2 at 2.51 and 1 at 2.63 Å) and 1 Ag at 2.96 Å", "Mn2": "5 Se (2 at 2.48, 2 at 2.51 and 1 at 2.61 Å) and 2 Ag at 3.05 Å [MnSe₅ square pyramid]", "Se1 and Se4": "2 Mn at 2.51 Å (90° apart) and 3 Ag at 2.77 to 2.79 Å", "Se2 and Se3": "3 Mn at 2.48 to 2.63 Å and 1 Ag at 2.63 to 2.82 Å"}, "shortest_distances_of_other_pairs_Å": {"Mn–Mn": 3.29}, "lowest_mixture_of_other_formulas": [{"formula": "Ag2Se", "space_group": "P2_12_12_1", "share_of_atoms": 0.375, "formation_energy_eV_per_atom": -0.132, "structure_is_from": "the Materials Project"}, {"formula": "MnSe2", "space_group": "P-3m1", "share_of_atoms": 0.375, "formation_energy_eV_per_atom": -0.675, "structure_is_by_analogy": true}, {"formula": "MnSe", "space_group": "F-43m", "share_of_atoms": 0.25, "formation_energy_eV_per_atom": -0.94, "structure_is_from": "the Materials Project"}], "energy_above_that_mixture_meV_per_atom": 37}, "notes_on_the_results": {"notes": ["Through its 4 Se, Ag1 shares edges with 3 Mn, and corners with 6 Ag (Ag–Se–Ag 66 to 114°) and 3 Mn. Through its 4 Se, Ag2 shares an edge with 1 Mn, and corners with 6 Ag (Ag–Se–Ag 66 to 114°) and 7 Mn. Through its 5 Se, Mn1 shares edges with 1 Ag and 4 Mn, and corners with 7 Ag. Through its 5 Se, Mn2 shares edges with 3 Ag and 4 Mn, and corners with 3 Ag.", "Another structure of this formula, one built by analogy with a form of AgCrSe₂, in space group R3m, lies 7 meV per atom below the crystal. That structure has a formation energy of −0.507 eV per atom and 21.8 Å³ per atom, and is listed with 4 atoms in its primitive cell. On its own mesh of k-points, that structure's gap is zero in r²SCAN (a full calculation may find another magnetic order, and a gap that differs by about 1 eV).", "The MnSe₂ in the mixture lies 46 meV per atom below a measured form, which is in space group Pa-3 (COD 1010097).", "The MnSe in the mixture lies 40 meV per atom below its usual form, which is in space group Fm-3m (COD 1541251).", "Its opposed Mn moments are equal, as in an antiferromagnet, and it counts as ferrimagnetic only because no symmetry relates their sites.", "The band gap runs from the top of the valence bands at the zone-boundary point k = (0.5, 0.5, 0) in the spin of the negative moments to the bottom of the conduction bands at a point near k = (0, 0.22, 0.5) in the other. The least direct gap within one spin lies at a point near k = (0.5, 0.24, −0.01). Here k is in the reciprocal axes of the conventional cell.", "Calculated moments can open a gap as narrow as this crystal's in one that is really a metal, as r²SCAN's do in TaSe₂, though a real gap may also be wider."]}, "run_times": {"relaxation_and_ground_state": ["The learned potential PET-OMat, first guess at the structure, which DFT may not use (8 atoms): 7 s on 4 vCPUs (AMD EPYC).", "r²SCAN single point (8 atoms, 60 k-points, spin-polarised): 48 s on 4 vCPUs (Intel Xeon).", "r²SCAN single point, 17 runs (spin-polarised): from 13 s (8 atoms, 288 k-points, light settings) to 80 s (32 atoms, 60 k-points, light settings) on 16 vCPUs, summing to 9.4 min.", "r²SCAN relaxation, 3 runs (spin-polarised): from 21 s (8 atoms, 210 k-points, 5 steps) to 56 s (16 atoms, 108 k-points, 6 steps) on 16 vCPUs, summing to 1.7 min.", "r²SCAN single point with band energies, 3 runs (8 atoms, 216 k-points, spin-polarised): from 28 s (bands at 25 k-points) to 57 s (bands at 225 k-points) on 16 vCPUs (Intel Xeon), summing to 1.9 min.", "Together these used 3.5 vCPU-hours."]}}